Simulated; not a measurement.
{"formula": "C10H8N4O6V", "space_group": "P2_1", "property": "magnetic ground state among collinear orders", "method": {"name": "r²SCAN+rVV10", "program": "dft", "known_error": "On insulators without a U in our tests, it told rightly whether a magnet has a net moment or is an antiferromagnet in 124 of 135, missed measured ordered moments by 0.4 μB on average, and gave an order to 9 of 22 that really have none. Its competing phases and elements may have used any of our builds. Put on one zero, their energies agreed within 0.13 meV per atom in nine of ten, but about one magnetic run in fifty ended in another state."}, "notes": ["The moments are spins alone, and a site's is that within a sphere whose radius is about 0.4 of its atom's shortest bond.", "A label such as O1 counts that element's sites, in the structure's order.", "This is the lowest state found from 13 collinear starts.", "Without a U, the gap in r²SCAN+rVV10 of a compound with moments on an open d shell can be several times too narrow."], "caution": "Some of these results are doubtful; see the notes after them.", "structure": {"cell": {"a": 5.805, "b": 12.875, "c": 8.29, "beta": 105.64}, "sites": [["V", "2a", 0.0149, 0.0018, 0.3815], ["C", "2a", 0.117, 0.2122, 0.9024], ["C", "2a", 0.1414, 0.2954, 0.8016], ["C", "2a", 0.1633, 0.8786, 0.123], ["C", "2a", 0.185, 0.795, 0.0235], ["C", "2a", 0.3117, 0.9745, 0.1415], ["C", "2a", 0.336, 0.469, 0.2408], ["C", "2a", 0.3805, 0.1109, 0.6107], ["C", "2a", 0.3557, 0.8295, 0.581], ["C", "2a", 0.4339, 0.3001, 0.3019], ["C", "2a", 0.4566, 1.0002, 0.6427], ["O", "2a", 0.1968, 0.4518, 0.5564], ["O", "2a", 0.1624, 0.122, 0.5178], ["O", "2a", 0.1915, 0.5995, 0.788], ["O", "2a", 0.2768, 0.038, 0.2493], ["O", "2a", 0.4516, 0.9862, 0.0522], ["O", "2a", 0.4835, 0.6817, 0.3271], ["N", "2a", 0.002, 0.878, 0.2123], ["N", "2a", 0.0474, 0.7113, 0.0122], ["N", "2a", 0.2811, 0.3694, 0.2126], ["N", "2a", 0.3037, 0.93, 0.5545], ["H", "2a", 0.1143, 0.6328, 0.8698], ["H", "2a", 0.2334, 0.145, 0.9144], ["H", "2a", 0.2715, 0.2949, 0.7294], ["H", "2a", 0.2151, 0.5271, 0.1694], ["H", "2a", 0.2307, 0.7728, 0.5106], ["H", "2a", 0.3389, 0.5625, 0.855], ["H", "2a", 0.317, 0.7963, 0.9526], ["H", "2a", 0.3901, 0.2183, 0.2806]], "relaxed_in": "r²SCAN+rVV10", "starting_structure": "a measured one from the Crystallography Open Database"}, "values": {"magnetic_order": "ferromagnetic", "kind_of_order_is_decided_in_this_method": false, "net_moment_μB_per_formula_unit": 1.0, "magnetisation_T": 0.039, "site_moments_μB": {"V": 0.62, "O1": -0.1}}, "ground_state": {"method": "r²SCAN+rVV10", "program": "dft", "energy_above_hull_meV_per_atom": 219}, "notes_on_the_results": {"notes": ["The lowest orders that were compared lie within 1 meV per magnetic atom of each other, so in this method the crystal would order only below about 10 K, if at all, unless other pairs of spins couple more strongly.", "Its volume ends 6% smaller than in the measured structure from which it began. The calculation leaves out thermal and zero-point expansion.", "The magnetic order is undecided, since the lowest states are too close to rank with confidence. One of them has opposed spins and no net moment, and the values are for another."]}}